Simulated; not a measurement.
{"formula": "Sr2CdSbP", "space_group": "Cmc2_1", "property": "orbital make-up of the electronic states", "method": {"name": "r²SCAN+rVV10, with Löwdin's projections of the states", "program": "our DFT code", "known_error": "In our tests on 61 crystals, our DFT code and VASP agreed within 0.05 eV on a centre and 1 point on a share nine times in ten, but another choice of orbitals often changes a share by 10 to 60% of itself, and typically moves a centre by 0.1 eV, or by 0.3 for an early metal's d and 0.7 for a metal's p."}, "notes": ["Our DFT code projects the states on free atoms' orbitals, made orthogonal by Löwdin's method, and our own script averages over energy, so counts and shares are approximate.", "A shell's centre is the mean energy of the middle 80% of its filled states, over all its element's atoms, and its marks are the means around their 10% and 90% points. Its count includes its share of the bonds, so a formally empty shell has one too.", "In our tests against measurement (in arXiv:1505.05245 and arXiv:2007.11150), r²SCAN put the d states of Zn and Cd 1.6 to 3.2 eV too high.", "Energies are from the valence-band top, and states are counted down to −17 eV. A shell may have gaps between its marks, so its centre is a mean and needn't be a level. Weight in a distant band can pull a mark far out, and the centre too.", "The shares of the highest filled and the lowest empty state are means over any states that are degenerate with them. Those within 0.3 eV can differ, since a flatter band nearby can outweigh that state.", "The empty d shell of Sr is projected on for the shares, and not for the counts.", "The d shell of Sr is wide enough to take in part of the neighbours' states, so its weight in the filled states can be too high.", "These states are calculated without spin–orbit coupling, which would split Sb 5p.", "The remaining notes are on the crystal's structure and ground state.", "Without spin–orbit coupling, a narrow gap in r²SCAN+rVV10 of a compound of Sb, Te, Hg or Tl can be too wide as well as too narrow."], "caution": "Some of these results are doubtful; see the notes after them.", "values": {"filled_shells": {"Cd 4d": {"electrons_per_atom": 10.0, "centre_eV": -8.95, "lower_mark_eV": -9.6, "upper_mark_eV": -8.3}, "Sb 5s": {"electrons_per_atom": 1.8, "centre_eV": -8.69, "lower_mark_eV": -9.5, "upper_mark_eV": -6.6}, "Sb 5p": {"electrons_per_atom": 4.8, "centre_eV": -1.64, "lower_mark_eV": -3.5, "upper_mark_eV": -0.6}, "P 3p": {"electrons_per_atom": 4.8, "centre_eV": -1.91, "lower_mark_eV": -3.8, "upper_mark_eV": -0.9}}, "shares_within_0.3_eV_of_the_valence_band_top_percent": {"Sb 5p": 66, "Sr 4d": 16, "P 3p": 14, "Cd 4d": 1, "the rest": 2}, "shares_within_0.3_eV_of_the_conduction_band_bottom_percent": {"Sr 4d": 29, "Sb 5p": 8, "P 3p": 7, "Sb 5s": 5, "the rest": 50}, "shares_of_the_highest_filled_state_percent": {"Sb 5p": 74, "Sr 4d": 12, "P 3p": 11, "Cd 4d": 1, "the rest": 2}, "shares_of_the_lowest_empty_state_percent": {"Sr 4d": 20, "Sb 5s": 8, "Sb 5p": 7, "P 3p": 2, "the rest": 62}}, "structure": {"cell": {"a": 4.505, "b": 16.752, "c": 7.942}, "sites": [["Sr", "4a", 0, 0.0383, 0], ["Sr", "4a", 0, 0.219, 0.3808], ["Cd", "4a", 0, 0.4036, 0.1648], ["Sb", "4a", 0, 0.4273, 0.795], ["P", "4a", 0, 0.171, 0.7504]], "relaxed_in": "r²SCAN+rVV10", "starting_structure": "a calculated one, made by putting other elements into a structure from the Materials Project or the Crystallography Open Database and relaxing it with the learned potential PET-OMat"}, "ground_state": {"method": "r²SCAN+rVV10", "program": "our DFT code", "energy_above_hull_meV_per_atom": 3, "magnetic_order": "none"}, "notes_on_the_results": {"notes": ["The rest of the states lies in shells that aren't named, such as most elements' outer s, or in no orbital, as between the atoms. At the conduction-band bottom it is so large that the named shells are a poor description. Most metals' empty p shells aren't projected on, so their neighbours' counts and shares take in part of that weight."]}, "run_times": {"this_property": ["Our DFT code, r²SCAN+rVV10 single point with density of states, 2 runs (10 atoms, 196 k-points, 1,183-point k-mesh for the density of states): 59 to 99 s each on 16 vCPUs.", "Of these, the runs added for the analysis of the shells (methods run: r²SCAN+rVV10) used 26 vCPU-minutes.", "Of these, the runs added for the analysis of the band edges (methods run: r²SCAN+rVV10) used 16 vCPU-minutes.", "A calculation may also rest on runs that weren't added for it."]}}